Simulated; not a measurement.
{"fragment": "CH3CH(CH3)CH3", "formula": "C4H10", "face": "ε-TaN(10-11)", "about": "Part of a network of reactions for the thermal atomic layer deposition of TaN on itself. The slab was cut from the crystal at rev-vdW-DF2's lattice (a = 5.210, c = 2.913 Å), and is 9.2 Å thick, with its lowest 58% of atoms held and N outermost. In rev-vdW-DF2 it had the lowest surface energy of 12 endings with the film's own formula, of 4 low-index faces that aren't polar, each in its smallest cell. In rev-vdW-DF2's tests of this slab with Cl, CO and an adatom, a finer k-mesh than the energies' moved an energy of adsorption by up to 0.02 eV (0.7%), a wider cell (where the site was the same) by 0.006 eV (0.3%), and more held layers by 0.03 eV (1.1%), where the percentages are of those energies' mean size. Vibrations are taken on a rigid slab, so by the reduced mass the stretch of a bond to one of its N, other than H's, can be a quarter or more too low. The film is taken to be this form of the crystal, though it may grow in another, or be amorphous.", "method": "Plane-wave PAW DFT. rev-vdW-DF2 made the structures and vibrations, from starts that learned potentials proposed, and r²SCAN+rVV10, optB88-vdW and RPBE are single points on those structures. optB88-vdW is close kin to rev-vdW-DF2, so their agreement shows little, and RPBE has no dispersion, so it binds large fragments too weakly. A star marks what is adsorbed. Each fragment is alone in its cell on a clean face, where a film that grows is crowded and rough. Energies are electronic, with no zero-point energy unless they say so. The slab is Ta48N48, with its lowest 56 atoms held, in a cell of 1.12 nm² by 27.5 Å, with a dipole correction. Its k-mesh is 2×2 shifted for structures and 3×3 shifted for energies, which are extrapolated from a Gaussian smearing of 0.2 eV. Each energy had a search for lower electronic states. rev-vdW-DF2's also tested for a magnet, and the other methods have spin only where it found one. Free molecules and solids were relaxed in rev-vdW-DF2 too, in cells and meshes of their own, and each method has one cutoff for them and the slab. Atoms count as bonded within 1.22 times the sum of their covalent radii plus 0.1 Å, and hollows of different stacking aren't told apart. Wavenumbers are with the slab held still, so by the reduced mass the stretch of a bond to one of its atoms is too low, by up to about half where that atom is much the lighter.", "search": "The learned potential PET-MAD relaxed 112 starts, which were made by docking it at random sites. It then tried 64 changes to the lowest. Another learned potential relaxed 144 more starts. DFT relaxed 5 of the proposed structures.", "known_errors": ["Against 9 binding energies of H, O and small molecules on Ru, Rh and Ir, derived from measurements, the mean absolute error was 0.33 eV (29% of the mean size) in rev-vdW-DF2, 0.49 (43%) in r²SCAN+rVV10, 0.33 (29%) in optB88-vdW and 0.29 (25%) in RPBE. In rev-vdW-DF2, all of them were too strong. RPBE's error is mostly that of NH₃ and two alkanes, which it binds too weakly or not at all. In rev-vdW-DF2, 7 differences between them of over 0.2 eV (0.61 on average) were 25% off, and 100% had the right sign. So rev-vdW-DF2 missed our pass mark (0.2 eV and 25%, with differences under 50% off and 85% right in sign). Trends between faces are barely tested. No measured case had a halogen, a precursor or a large ligand, or was on Mo or a compound.", "A random 75 early fragments were searched again, about three times as hard and from another seed. In rev-vdW-DF2 that found a state over 0.1 eV lower (3% of a mean formation energy) in 6 of them, by at most 0.8 eV. The larger ones among them had had about 50 to 65 starts on PET-MAD, where later ones have 112."], "adsorption_energy_eV": {"reaction": "CH3CH(CH3)CH3(g) → CH3CH(CH3)CH3*", "rev-vdW-DF2": -0.69, "r²SCAN+rVV10": -0.82, "optB88-vdW": -0.77, "RPBE": 0.03, "range": "0.85 eV, 147% of their mean size (0.13 eV without RPBE)", "signs": "too near zero to tell"}, "formation_energy_eV": {"reaction": "4 CH4(g) → CH3CH(CH3)CH3* + 3 H2(g)", "rev-vdW-DF2": 1.2, "r²SCAN+rVV10": 1.33, "optB88-vdW": 1.13, "RPBE": 2.4, "range": "1.27 eV, 84% of their mean size (0.20 eV without RPBE)", "signs": "agree"}, "desorption": {"about": "Whole, by detailed balance with an ideal gas, assuming that every collision sticks with no barrier, on 15 sites a nm². It may react sooner. The adsorbate's atoms vibrate harmonically on a rigid slab, with imaginary modes and those under 50 cm⁻¹ raised to that, which understates the entropy of what is loosely bound.", "°C": [200, 300, 400], "rev-vdW-DF2_zero_point_change_on_adsorbing_eV": 0.01, "free_energy_of_adsorption_at_10_Pa_eV": {"rev-vdW-DF2": [0.48, 0.72, 0.95], "r²SCAN+rVV10": [0.35, 0.58, 0.82], "optB88-vdW": [0.4, 0.64, 0.87]}, "log10_rate_constant_per_s": {"rev-vdW-DF2": [9.2, 10.3, 11.1], "r²SCAN+rVV10": [7.7, 9.1, 10.1], "optB88-vdW": [8.3, 9.6, 10.5], "range": [1.5, 1.2, 1.0]}, "unbound_at_this_structure_or_too_weakly_bound_for_a_rate_in": ["RPBE"]}, "in_rev-vdW-DF2": {"bonded": "C to 1 Ta; H to 1 Ta", "bonds_to_the_slab_Å": {"C7–Ta(s)": [2.67], "H10–Ta(s)": [2.22]}, "own_bonds_Å": {"C1–C5": 1.53, "C5–C7": 1.53, "C5–C11": 1.53}, "bader_charge_e": -0.04, "bader_charges_e": {"C1": 0.02, "C5": 0.08, "C7": -0.08, "C11": 0.02}, "work_function_eV": {"clean": 4.28, "with_it": 3.87}, "d_band_centre_of_the_bonded_atoms_when_clean_eV": 0.78, "largest_move_of_a_slab_atom_Å": 0.05, "wavenumbers_cm-1": "22 31 60 89 99 170 230 264 327 364 430 474 786 866 904 940 944 987 1146 1161 1179 1276 1321 1334 1351 1372 1417 1431 1442 1449 1453 1505 2601 2805 2924 2928 2945 2977 2984 2991 3002 3007", "poses_and_their_eV_above_it_on_the_structures_mesh": [["C to 1 Ta; H to 1 Ta", 0.0], ["C to 1 Ta", 0.02], ["C to 1 Ta; H to 1 Ta", 0.04], ["H to 1 Ta", 0.08]], "structure_Å": "C1 0.00 0.00 3.50; H2 0.03 0.93 2.91; H3 -1.02 -0.11 3.89; H4 0.68 0.11 4.36; C5 0.38 -1.21 2.65; H6 -0.32 -1.27 1.80; C7 1.79 -1.03 2.08; H8 2.57 -0.98 2.85; H9 1.87 -0.06 1.53; H10 2.08 -1.94 1.47; C11 0.29 -2.52 3.43; H12 0.54 -3.38 2.80; H13 0.97 -2.52 4.30; H14 -0.73 -2.68 3.81; Ta(s) 2.39 -1.01 -0.52"}, "run_times": ["a search for a fragment's poses with the learned potential PET-MAD (110 atoms): 563 s on 16 vCPUs (Intel Xeon).", "relaxations with a learned potential, and not DFT (110 atoms): 15 s on one shared H100.", "rev-vdW-DF2 relaxation of a slab, 6 runs (96 to 110 atoms): 72 to 1,379 s each on 16 vCPUs (AMD EPYC, Intel Xeon).", "rev-vdW-DF2 single point on a slab, with a search for lower electronic states, 3 runs (96 to 110 atoms): 88 to 674 s each on 16 vCPUs (AMD EPYC, Intel Xeon).", "r²SCAN+rVV10 single point on a slab, with a search for lower electronic states, 2 runs (96 to 110 atoms): 280 to 331 s each on 16 vCPUs (AMD EPYC).", "optB88-vdW single point on a slab, with a search for lower electronic states, 2 runs (96 to 110 atoms): 127 to 224 s each on 16 vCPUs (Intel Xeon).", "RPBE single point on a slab, with a search for lower electronic states, 2 runs (96 to 110 atoms): 103 to 116 s each on 16 vCPUs (AMD EPYC, Intel Xeon).", "rev-vdW-DF2 force constants of an adsorbate by finite differences in the DFT code, 3 runs (110 atoms): 802 to 1,509 s each on 16 vCPUs (AMD EPYC, Intel Xeon)."]}